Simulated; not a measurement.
{"formula": "CaTi(PO4)2", "space_group": "C2/m", "property": "Seebeck coefficient against doping and temperature", "of": {"carriers": "holes"}, "method": {"name": "Boltzmann equation at a constant relaxation time, on HSE06's bands with spin–orbit coupling, as our own script fitted them to its levels and r²SCAN's", "program": "The DFT code and BoltzTraP2 26.3.1", "known_error": "In our only tests with gaps over 1 eV in r²SCAN, on three oxides and TiCoSb, whose gaps reach 2.2 eV, it fell short of all 14 measured coefficients, typically by a third."}, "notes": ["BoltzTraP2 interpolated the bands from 290 k-points that symmetry leaves distinct, and misses further points near the edges by about 1 meV.", "Each mass is that of one parabolic band with as many holes and the same conductivity or Seebeck coefficient.", "While one sign of carrier conducts, the coefficient depends on how the relaxation time changes with energy, and not on its length. The second set of values has scattering in proportion to the density of states, which in doped crystals missed measurements by more, nearly always falling short, and sometimes had the wrong sign.", "Doping only moves the Fermi level in the static crystal's bands, which is crude at 10²¹ per cm³. Phonon drag and polarons are left out, and whether the crystal can be so doped or so heated isn't calculated.", "The remaining notes are on the crystal's structure and ground state.", "The gap in r²SCAN is typically 20 to 30% too narrow, by our tests."], "caution": "Some of these results are doubtful; see the notes after them.", "structure": {"cell": {"a": 7.987, "b": 5.233, "c": 6.999, "beta": 91.61}, "sites": [["Ca", "2a", 0, 0, 0], ["Ti", "2c", 0, 0, 0.5], ["P", "4i", 0.3604, 0, 0.7278], ["O", "4i", 0.2309, 0, 0.5612], ["O", "4i", 0.2866, 0, 0.9223], ["O", "8j", 0.0287, 0.2578, 0.2961]], "relaxed_in": "r²SCAN", "starting_structure": "a calculated one, made by putting other elements into a structure from the Materials Project or the Crystallography Open Database and relaxing it with the learned potential PET-OMat"}, "values": {"net_doping_per_cm3": [1e+18, 1e+19, 1e+20, 1e+21], "seebeck_coefficient_microvolt_per_K": {"300 K": [725, 526, 328, 135], "600 K": [780, 581, 383, 184], "900 K": [808, 610, 411, 212]}, "seebeck_coefficient_with_scattering_by_density_of_states_microvolt_per_K": {"300 K": [695, 497, 303, 124], "600 K": [773, 575, 377, 184], "900 K": [807, 608, 410, 212]}, "seebeck_coefficient_by_axis_microvolt_per_K": {"best conducting": {"300 K": [730, 531, 334, 142], "600 K": [788, 590, 391, 192], "900 K": [813, 615, 416, 216]}, "second": {"300 K": [717, 519, 321, 123], "600 K": [764, 565, 367, 166], "900 K": [793, 595, 396, 198]}, "third": {"300 K": [682, 484, 288, 109], "600 K": [767, 571, 374, 190], "900 K": [913, 717, 521, 347]}}, "conductivity_over_relaxation_time_1e18_per_ohm_m_s": {"300 K": [0.0089, 0.089, 0.88, 8.6], "600 K": [0.0081, 0.081, 0.8, 7.7], "900 K": [0.0073, 0.073, 0.73, 7.0]}, "conductivity_over_relaxation_time_by_axis_1e18_per_ohm_m_s": {"best conducting": {"300 K": [0.017, 0.17, 1.7, 16], "600 K": [0.016, 0.16, 1.6, 16], "900 K": [0.015, 0.15, 1.5, 15]}, "second": {"300 K": [0.0098, 0.097, 0.97, 9.2], "600 K": [0.008, 0.08, 0.8, 7.4], "900 K": [0.0067, 0.067, 0.67, 6.2]}, "third": {"300 K": [0.00028, 0.0028, 0.027, 0.21], "600 K": [0.0002, 0.002, 0.019, 0.17], "900 K": [0.00021, 0.0022, 0.021, 0.22]}}, "fermi_level_below_the_valence_band_top_eV": {"300 K": [-0.16, -0.1, -0.03, 0.04], "600 K": [-0.36, -0.24, -0.12, 0.02], "900 K": [-0.58, -0.4, -0.22, -0.03]}, "conductivity_mass_in_electron_masses": {"300 K": [3.2, 3.2, 3.2, 3.3], "600 K": [3.5, 3.5, 3.5, 3.6], "900 K": [3.9, 3.9, 3.9, 4.0]}, "seebeck_mass_in_electron_masses": {"300 K": [6.0, 6.0, 5.9, 5.3], "600 K": [4.6, 4.6, 4.6, 4.2], "900 K": [3.8, 3.8, 3.8, 3.5]}, "highest_power_factor_over_relaxation_time_1e10_W_per_m_K2_s": {"300 K": 16, "600 K": 26, "900 K": 31}, "doping_at_that_power_factor_per_cm3": {"300 K": 7e+20, "600 K": 1e+21, "900 K": 1e+21}, "seebeck_coefficient_at_that_power_factor_microvolt_per_K": {"300 K": 170, "600 K": 184, "900 K": 212}, "gap_of_these_bands_eV": 4.08}, "ground_state": {"method": "r²SCAN", "program": "dft", "energy_above_hull_meV_per_atom": 9, "magnetic_order": "none"}, "notes_on_the_results": {"notes": ["The bands are r²SCAN's, corrected by a fit to HSE06's own levels at 52 k-points. Near the edges the fit misses a point that is left out of it by about 1 meV, on average.", "The bands have a gap of 4.08 eV, against a gap of 2.77 eV in r²SCAN with spin–orbit coupling.", "Within 0.3 eV of their top, the valence bands have maxima at the zone-boundary point k = (1, 0, 0) (one valley). Here k is in the reciprocal axes of the conventional cell. Valleys with a barrier of under 15 meV between them count as one.", "The values without an axis are for grains of all orientations side by side. In so low a symmetry the axes are the conductivity's principal ones, which are found anew at each doping and temperature. It can conduct under 5% as well along the third as it does at best, so the coefficient there is of little use.", "The highest power factor is sought among the dopings of 10¹⁷ to 10²¹ per cm³ that give the coefficient the carriers' own sign, and leave the Fermi level within 0.5 eV of the gap. At 600 and 900 K it is still rising at one of those limits."]}, "run_times": {"this_property": ["r²SCAN+SOC single point with band energies, 4 runs (12 atoms, 60 k-points): from 8 s (bands at 13 k-points) to 25 s (bands at 120 k-points) on 16 vCPUs, summing to 66 s.", "Gaussian-process model of a hybrid's correction to the bands, 3 runs: 1 to 2 s each on 4 vCPUs (Intel Xeon), summing to 4 s.", "HSE06+SOC single point with band energies, 2 runs (12 atoms, 36 k-points, light settings): 49 s (bands at 17 k-points) and 70 s (bands at 22 k-points) on 16 vCPUs (AMD EPYC).", "BoltzTraP2, band interpolation and Boltzmann transport (12 atoms, 9 bands, 290 irreducible k-points): 5 s on 4 vCPUs (Intel Xeon).", "BoltzTraP2, band interpolation and search for valleys (12 atoms, 9 bands, 290 irreducible k-points): 2 s on 4 vCPUs (Intel Xeon).", "Together these used 50 vCPU-minutes."]}}